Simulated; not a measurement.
{"formula": "Ba3Cu6Ga5", "space_group": "Immm", "property": "optical response and colour of a metal", "method": {"name": "r²SCAN", "program": "dft", "known_error": "In our tests on 21 metals, its reflectance near 633 nm missed the measured one by 4 percentage points in the median, but by 19 to 28 in copper, TiN and AuAl₂, and in an earlier test by 38 in VN."}, "notes": ["The spectrum is that of independent particles, without local fields or spin–orbit coupling. The free electrons' damping isn't calculated, but taken as 0.1 eV. The transitions between bands are smeared by 0.1 eV, and their lifetimes, which would smooth peaks and dips, are left out.", "A reflectance is a flat surface's at normal incidence, and the colour is that of its mirror reflection in daylight. They and ε are means over polarisations. The film is free-standing and has that mean ε, and the sunlight is AM1.5G. The sphere is far smaller than the wavelength, and a value for a range is a mean over photon energy.", "r²SCAN puts the filled d bands of Cu too high, so any transitions from them begin too low, in a true metal by some tenths of an eV.", "The lowest plasmon is taken as the first energy at which ε₁ rises through zero with an ε₂ under 2, or under 5 if that zero is sharp. The strongest peak of energy loss can lie far higher. Over 8 eV ε₁ often grazes zero, so the plasmon can be many eV wide, and another zero could have counted. Its energy hasn't been tested against measurement."], "values": {"unscreened_plasma_energy_of_free_electrons_eV": 3.54, "least_unscreened_plasma_energy_over_polarisations_eV": 2.64, "polarisation_of_plasmon_and_onset": "along a", "lowest_plasmon_eV": 11.09, "interband_onset_eV": null, "reflectance_percent": {"450 nm": 47, "550 nm": 56, "633 nm": 59, "650 nm": 60}, "permittivity_at_633_nm": {"ε1": -6.3, "ε2": 13}, "interband_ε2": {"0.5 eV": 90, "0.75 eV": 55, "1 eV": 40, "1.25 eV": 28, "1.5 eV": 20, "2 eV": 13, "3 eV": 10, "5 eV": 5.5}, "plasmonic_quality_−ε1/ε2_at_633_nm": 0.47, "colour_CIELAB": {"L*": 79, "a*": 0, "b*": 8, "C*": 8}, "sunlight_absorbed_by_an_opaque_piece_percent": 37, "daylight_through_a_10_nm_film_percent": 34, "width_of_hyperbolic_range_eV": 0.0, "absorption_of_a_small_sphere_in_water_um2_per_um3": {"400 to 700 nm": 23, "700 to 1350 nm": 5.3}, "mean_interband_ε2_from_800_to_2500_nm": 43}, "structure": {"cell": {"a": 4.199, "b": 11.153, "c": 12.291}, "sites": [["Ba", "2a", 0, 0, 0], ["Ba", "4i", 0, 0, 0.2786], ["Cu", "4h", 0, 0.1689, 0.5], ["Cu", "8l", 0, 0.3004, 0.1081], ["Ga", "2d", 0.5, 0, 0.5], ["Ga", "8l", 0, 0.2974, 0.3295]], "relaxed_in": "r²SCAN", "starting_structure": "a calculated one from the Alexandria database"}, "ground_state": {"method": "r²SCAN", "program": "dft", "energy_above_hull_meV_per_atom": 104, "magnetic_order": "none"}, "notes_on_the_results": {"notes": ["The free electrons' plasma energy is 3.54 eV (4.5 along a, 2.6 along b and 3.2 along c). The plasmon is given for light polarised along a, where the crystal conducts best. With the transitions between bands, the lowest plasmon lies at 11.09 eV, where that polarisation's ε₁ rises through zero and ε₂, with the free electrons' part, is 0.85.", "For light polarised along a, the ε₂ of the transitions between bands is already over 1 at 0.3 eV, the lowest energy that is looked at, so no onset is given. A clear window, in which it stays under 1 just above the plasmon, is looked for only where the plasmon lies under 5 eV.", "At 633 nm, depending on the polarisation, it reflects 63% along a, 55% along b and 58% along c, a contrast of 8 points.", "The absorption of a small sphere of it in water has no strong, clear peak between 0.5 and 5 eV, but rises to 94 μm² per μm³ by 5 eV. The sphere's plasmon needs ε₁ near −3.5 and a small ε₂.", "From 2.95 eV to 3.12 eV, ε₁ is negative for one polarisation and positive for another. But to count as hyperbolic it has to be larger in size than ε₂ in both, and no such range is 0.05 eV wide. Within that stretch it comes nearest at 3.04 eV, where ε is −3.1 + 9.5i along a, 0.39 + 9.1i along b and −2.0 + 12i along c."]}, "run_times": {"this_property": ["r²SCAN single point with independent-particle optics (14 atoms, 216 k-points, 108-point k-mesh for the optics, 205 bands, k·p interpolation between the k-points): 2.1 min on 4 vCPUs (AMD EPYC)."]}}